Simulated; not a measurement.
{"formula": "Au5In2Ga", "space_group": "P1", "property": "electric field gradients and quadrupole couplings", "method": {"name": "r²SCAN", "program": "dft", "known_error": "These runs use's own PAW data, which differ from the ground state's."}, "notes": ["The gradients are for atoms at rest. Vzz is the tensor's principal value of largest size. A coupling is the size of eQVzz/h, for the isotope's tabulated quadrupole moment Q (Stone, IAEA, INDC(NDS)-0833, 2021). A site's number counts its element's sites in the structure's order.", "Spin–orbit coupling is left out, which can move the gradients at and beside Au and In. In our tests it moved some heavy elements' by next to nothing, and Bi's in Bi₂Se₃ by over half."], "caution": "Some of these results are doubtful; see the notes after them.", "values": {"sites": {"Au1": {"Vzz_1e21_V_per_m2": -14.5, "asymmetry": 0.03, "Vzz_axis": "at 69° to its shortest bond (to Ga)", "isotope": "197Au", "quadrupole_coupling_size_MHz": 192, "highest_NQR_line_MHz": 95.8}, "Au2": {"Vzz_1e21_V_per_m2": 7.66, "asymmetry": 0.5, "Vzz_axis": "at 85° to its shortest bond (to Ga)", "isotope": "197Au", "quadrupole_coupling_size_MHz": 101, "highest_NQR_line_MHz": 52.7}, "Au3": {"Vzz_1e21_V_per_m2": 12.6, "asymmetry": 0.1, "Vzz_axis": "at 48° to its shortest bond (to Ga)", "isotope": "197Au", "quadrupole_coupling_size_MHz": 167, "highest_NQR_line_MHz": 83.4}, "Au4": {"Vzz_1e21_V_per_m2": 13.8, "asymmetry": 0.95, "Vzz_axis": "at 53° to its shortest bond (to Ga)", "isotope": "197Au", "quadrupole_coupling_size_MHz": 183, "highest_NQR_line_MHz": 104}, "Au5": {"Vzz_1e21_V_per_m2": -16.7, "asymmetry": 0.42, "Vzz_axis": "towards a neighbouring Au", "isotope": "197Au", "quadrupole_coupling_size_MHz": 220, "highest_NQR_line_MHz": 113}, "In1": {"Vzz_1e21_V_per_m2": 2.0, "asymmetry": 0.41, "isotope": "115In", "quadrupole_coupling_size_MHz": 37.4, "highest_NQR_line_MHz": 6.15}, "In2": {"Vzz_1e21_V_per_m2": 4.33, "asymmetry": 0.58, "isotope": "115In", "quadrupole_coupling_size_MHz": 80.9, "highest_NQR_line_MHz": 13.1}, "Ga": {"Vzz_1e21_V_per_m2": -7.17, "asymmetry": 0.07, "isotope": "69Ga", "quadrupole_coupling_size_MHz": 29.6, "highest_NQR_line_MHz": 14.8}}}, "structure": {"cell": {"a": 5.34, "b": 5.416, "c": 6.435, "alpha": 110.84, "beta": 112.47, "gamma": 93.41}, "sites": [["Au", "1a", 0, 0, 0], ["Au", "1a", 0.0358, 0.23, 0.4816], ["Au", "1a", 0.2361, 0.8074, 0.6593], ["Au", "1a", 0.4027, 0.4167, -0.0072], ["Au", "1a", 0.6018, 0.1713, 0.6209], ["In", "1a", -0.0198, 0.5656, 0.1398], ["In", "1a", 0.652, 0.612, 0.5113], ["Ga", "1a", 0.5422, 0.9506, 0.1379]], "relaxed_in": "r²SCAN", "starting_structure": "a calculated one from the Alexandria database"}, "ground_state": {"method": "r²SCAN", "program": "dft", "energy_above_hull_meV_per_atom": 43, "magnetic_order": "none"}, "notes_on_the_results": {"notes": ["By Löwdin's projections in the DFT code, Au1's d orbitals hold 9.67 electrons, and dxy + dx²−y² − (dxz + dyz)/2 − dz² is 0.00, with z along the axis of Vzz; Au4's d orbitals hold 9.65 electrons, and dxy + dx²−y² − (dxz + dyz)/2 − dz² is −0.02, with z along the axis of Vzz; Au5's d orbitals hold 9.69 electrons, and dxy + dx²−y² − (dxz + dyz)/2 − dz² is 0.00, with z along the axis of Vzz. These counts move charge from anions to cations, so they compare only between sites with like neighbours, and to about 0.03 electron. A positive imbalance makes Vzz more positive, but uneven p orbitals, which aren't counted, often outweigh it.", "The gradient at Au1, Au2, Au3, Au4 and Au5 is less sure than the known error says. Those of linear gold(I) were 11 to 38% too small, and those of square-planar gold(III) up to 1.9 mm/s off, most of all where the measured one is near zero.", "At In1, In2 and Ga, a coarser mesh of k-points may change the gradient by up to a quarter, or by 0.04 × 10²¹ V/m² where it is small.", "Where the asymmetry is near 1, Vzz's sign and axis say little.", "The remaining notes are on the crystal's structure and ground state.", "The crystal's relaxation moved far from the starting structure."]}, "run_times": {"this_property": ["r²SCAN single point with electric field gradients (8 atoms, 2,700 k-points): 2.0 min on 16 vCPUs (Intel Xeon).", "r²SCAN single point with electric field gradients on a coarser k-mesh as a check (8 atoms, 1,400 k-points): 88 s on 16 vCPUs (Intel Xeon).", "r²SCAN single point (8 atoms, 640 k-points): 40 s on 16 vCPUs (AMD EPYC).", "Together these used 66 vCPU-minutes."]}}